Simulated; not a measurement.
{"formula": "VMn3Ir4", "space_group": "Pmmm", "property": "electric field gradients and quadrupole couplings", "method": {"name": "r²SCAN", "program": "dft", "known_error": "These runs use the DFT code's usual PAW data, as the ground state did."}, "notes": ["The gradients are for atoms at rest. Vzz is the tensor's principal value of largest size. A coupling is the size of eQVzz/h, for the isotope's tabulated quadrupole moment Q (Stone, IAEA, INDC(NDS)-0833, 2021). A site's number counts its element's sites in the structure's order.", "Spin–orbit coupling is left out, which can move the gradients at and beside Ir. In our tests it moved some heavy elements' by next to nothing, and Bi's in Bi₂Se₃ by over half.", "The gradients are those of the magnetic state, whose order, uneven filling of the orbitals or slight distortion can give a site a gradient or an asymmetry that the structure's symmetry forbids. Where it makes a site's atoms differ, the largest is given. An NQR line leaves out the hyperfine field of that order, which would split it.", "The remaining notes are on the crystal's structure and ground state.", "r²SCAN can give a metal moments that are too large, or that the real one lacks, and can choose the wrong order.", "r²SCAN's large moments on Mn made several metals' volumes over 5% too large in our tests."], "caution": "Some of these results are doubtful; see the notes after them.", "structure": {"cell": {"a": 3.548, "b": 3.925, "c": 7.852}, "sites": [["V", "1a", 0, 0, 0], ["Mn", "1c", 0, 0, 0.5], ["Mn", "2r", 0, 0.5, 0.2549], ["Ir", "1f", 0.5, 0.5, 0], ["Ir", "1h", 0.5, 0.5, 0.5], ["Ir", "2s", 0.5, 0, 0.2452]], "relaxed_in": "r²SCAN", "starting_structure": "a calculated one from the Alexandria database"}, "values": {"sites": {"V": {"Vzz_1e21_V_per_m2": -1.28, "asymmetry": 0.88, "isotope": "51V", "quadrupole_coupling_size_MHz": 1.61, "highest_NQR_line_MHz": 0.317}, "Mn1": {"Vzz_1e21_V_per_m2": 1.09, "asymmetry": 0.82, "isotope": "55Mn", "quadrupole_coupling_size_MHz": 8.71, "highest_NQR_line_MHz": 2.37}, "Mn2": {"Vzz_1e21_V_per_m2": -0.75, "asymmetry": 0.7, "isotope": "55Mn", "quadrupole_coupling_size_MHz": 5.95, "highest_NQR_line_MHz": 1.65}, "Ir1": {"Vzz_1e21_V_per_m2": 11.2, "asymmetry": 0.39, "Vzz_axis": "along a", "isotope": "191Ir", "quadrupole_coupling_size_MHz": 222, "highest_NQR_line_MHz": 114}, "Ir2": {"Vzz_1e21_V_per_m2": 12.7, "asymmetry": 0.21, "Vzz_axis": "along a", "isotope": "191Ir", "quadrupole_coupling_size_MHz": 250, "highest_NQR_line_MHz": 126}, "Ir3": {"Vzz_1e21_V_per_m2": 13.6, "asymmetry": 0.1, "Vzz_axis": "along a", "isotope": "191Ir", "quadrupole_coupling_size_MHz": 269, "highest_NQR_line_MHz": 135}}}, "ground_state": {"method": "r²SCAN", "program": "dft", "energy_above_hull_meV_per_atom": 12, "magnetic_order": "antiferromagnetic"}, "notes_on_the_results": {"notes": ["By Löwdin's projections in the DFT code, Ir1's d orbitals hold 8.01 electrons, and dxy + dx²−y² − (dxz + dyz)/2 − dz² is −0.09, with z along the axis of Vzz; Ir2's d orbitals hold 8.10 electrons, and dxy + dx²−y² − (dxz + dyz)/2 − dz² is −0.07, with z along the axis of Vzz; Ir3's d orbitals hold 8.05 electrons, and dxy + dx²−y² − (dxz + dyz)/2 − dz² is −0.07, with z along the axis of Vzz. These counts move charge from anions to cations, so they compare only between sites with like neighbours, and to about 0.03 electron. A positive imbalance makes Vzz more positive, but uneven p orbitals, which aren't counted, often outweigh it.", "The gradient at Ir1, Ir2 and Ir3 is less sure than the known error says.", "At V, Mn1 and Mn2, a coarser mesh of k-points may change the gradient by up to a quarter, or by 0.04 × 10²¹ V/m² where it is small.", "Where the asymmetry is near 1, Vzz's sign and axis say little."]}, "run_times": {"this_property": ["r²SCAN single point with electric field gradients (16 atoms, 858 k-points, spin-polarised): 2.4 min on 16 vCPUs (Intel Xeon).", "r²SCAN single point with electric field gradients on a coarser k-mesh as a check (16 atoms, 392 k-points, spin-polarised): 73 s on 16 vCPUs (Intel Xeon).", "r²SCAN single point (16 atoms, 392 k-points, spin-polarised): 48 s on 16 vCPUs (AMD EPYC).", "Together these used 70 vCPU-minutes."]}}